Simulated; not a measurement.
{"step": "C2* → 2 C*", "face": "TiN(100)", "about": "Part of a network of reactions for the thermal atomic layer deposition of TiN on itself. The slab was cut from the crystal at rev-vdW-DF2's lattice (a = 4.230 Å), and is 6.4 Å thick, with its lowest 50% of atoms held and N and Ti outermost. In rev-vdW-DF2 it had the lowest surface energy of 6 endings with the film's own formula, of 6 low-index faces that aren't polar, each in its smallest cell. In rev-vdW-DF2's tests of this slab with Cl, CO and an adatom, a finer k-mesh than the energies' moved an energy of adsorption by up to 0.03 eV (1.4%), a wider cell (where the site was the same) by 0.010 eV (0.5%), and more held layers by 0.12 eV (6.2%), where the percentages are of those energies' mean size. Its low work function can bring the program's warning of density in the vacuum, but 7.5 Å more vacuum moved the energies of NH₃, NH₂ and Br by under 0.001 eV (0.1% of their binding). Vibrations are taken on a rigid slab, so by the reduced mass the stretch of a bond to one of its N, other than H's, can be a quarter or more too low.", "method": "Plane-wave PAW DFT in our DFT code. rev-vdW-DF2 made the structures and vibrations, from starts that learned potentials proposed, and r²SCAN+rVV10, optB88-vdW and RPBE are single points on those structures. optB88-vdW is close kin to rev-vdW-DF2, so their agreement shows little, and RPBE has no dispersion, so it binds large fragments too weakly. A star marks what is adsorbed. Each fragment is alone in its cell on a clean face, where a film that grows is crowded and rough. Energies are electronic, with no zero-point energy unless they say so. The slab is Ti48N48, with its lowest 48 atoms held, in a cell of 1.07 nm² by 20 Å, with a dipole correction. Its k-mesh is 2×2 shifted for structures and 3×3 for energies, which are extrapolated from a Gaussian smearing of 0.2 eV. Each energy had a search for lower electronic states. rev-vdW-DF2's also tested for a magnet, and the other methods have spin only where it found one. Wavenumbers are with the slab held still, so by the reduced mass the stretch of a bond to one of its atoms is too low, by up to about half where that atom is much the lighter. Reactants and products are each at their lowest found, and apart, from runs that aren't among those timed here. Atoms count as bonded within 1.22 times the sum of their covalent radii plus 0.1 Å, and hollows of different stacking aren't told apart.", "search": "The learned potential PET-MAD began 18 scans and 40 guesses with the bonds half made, and refined the lowest, which it also tried at 24 other places. Another learned potential climbed from 32 copies of the lowest tops. DFT tried 2 of the lowest paths, and a lower one may exist. Moves between sites and conformers are taken to be faster than the step. One calculator jumped between all these structures, which is the likely cause of any warning on its trajectory's energy.", "known_errors": ["Against 15 barriers of small molecules on Ru, Rh, Ir and NiAl, derived from measurements (three are those of functionals that match molecular beams, one of them RPBE), the mean absolute error was 0.41 eV (46% of the mean size) in rev-vdW-DF2, 0.50 (55%) in r²SCAN+rVV10, 0.35 (39%) in optB88-vdW and 0.16 (18%) in RPBE. On average rev-vdW-DF2 put the 7 from the gas 0.56 eV (77%) too low, the 5 splittings on the surface 0.29 eV (31%) too low and the 3 recombinations 0.28 eV (22%) too high. In rev-vdW-DF2, 29 differences between them of over 0.2 eV (0.87 on average) were 58% off, and 86% had the right sign. So rev-vdW-DF2 missed our pass mark (0.2 eV and 25%, with differences under 50% off and 85% right in sign). RPBE met it. Trends between faces are barely tested. No measured case had a halogen, a precursor or a large ligand, or was on Mo or a silicide.", "No measured case had B, Si, P, a bare cluster or a C–C scission, and the error in an energy of formation grows with each atom.", "A random 162 steps were searched again on PET-MAD alone, about three times as hard and from another seed. In rev-vdW-DF2 its top was over 0.1 eV lower (about 14% of a typical barrier) in 24, and that much higher in 11. Only 10 of the lower ones were converged saddles that lead to the products, and those were at most 0.5 eV lower.", "As a test of the program alone, VASP made r²SCAN+rVV10 single points on the same structures for 1099 steps of smaller fragments without spin. Its barriers differed from our DFT code's by a mean 0.004 eV (0.6% of their mean size), and by at most 0.03."], "outcome": "The top is a saddle that was converged on DFT's forces, with a negative curvature along its mode. DFT relaxations from its two sides gave the structures before and after it. Those could stop at 0.05 eV/Å, so either may be a shelf and no true minimum.", "top_above_the_reactants_eV": {"rev-vdW-DF2": 1.5, "r²SCAN+rVV10": 1.74, "optB88-vdW": 1.72, "RPBE": 1.84, "range": "0.34 eV, 20% of their mean size (0.24 eV without RPBE)"}, "reaction_energy_eV": {"rev-vdW-DF2": 1.0, "r²SCAN+rVV10": 1.13, "optB88-vdW": 1.16, "RPBE": 1.4, "range": "0.40 eV, 34% of their mean size (0.16 eV without RPBE)", "signs": "agree"}, "rates": {"about": "By transition-state theory, at kT/h over the highest in free energy of the top and the two sides, with no tunnelling, diffusion or count of equivalent paths. Where two fragments meet, a constant is per site, and is to be multiplied by both coverages. The adsorbate's atoms vibrate harmonically on a rigid slab, with imaginary modes and those under 50 cm⁻¹ raised to that, which understates the entropy of what is loosely bound.", "°C": [200, 300, 400], "forward": {"rev-vdW-DF2_zero_point_change_to_the_top_eV": -0.04, "rev-vdW-DF2_prefactor_over_the_top_at_300_°C_per_s": "3.0e+12", "log10_rate_constant_per_s": {"rev-vdW-DF2": [-3.1, -0.3, 1.6], "r²SCAN+rVV10": [-5.7, -2.5, -0.3], "optB88-vdW": [-5.4, -2.3, -0.1], "RPBE": [-6.7, -3.3, -1.0], "range": [3.6, 3.0, 2.6], "range_without_RPBE": [2.6, 2.2, 1.9]}}, "backward": {"rev-vdW-DF2_zero_point_change_to_the_top_eV": -0.01, "rev-vdW-DF2_prefactor_over_the_top_at_300_°C_per_s": "2.1e+12", "log10_rate_constant_per_s": {"rev-vdW-DF2": [7.1, 8.0, 8.7], "r²SCAN+rVV10": [5.9, 7.0, 7.8], "optB88-vdW": [6.5, 7.5, 8.2], "RPBE": [7.7, 8.5, 9.1], "range": [1.8, 1.5, 1.3], "range_without_RPBE": [1.2, 1.0, 0.9]}}}, "in_rev-vdW-DF2": {"apart": {"C2*": "C to 1 Ti; C to 2 Ti", "C*": "C to 1 N and 4 Ti"}, "along_the_path": {"before": {"eV_against_the_top_on_the_structures_mesh": -0.19, "parting_C1–C2_Å": 1.52, "bonded": "C to 1 N and 2 Ti (×2)"}, "top": {"eV_against_the_top_on_the_structures_mesh": 0.0, "parting_C1–C2_Å": 2.05, "bonded": "C to 1 N and 2 Ti (×2)"}, "after": {"eV_against_the_top_on_the_structures_mesh": -0.3, "parting_C1–C2_Å": 3.19, "bonded": "C to 1 N and 4 Ti (×2)"}}, "at_the_top": {"bonds_to_the_slab_Å": {"C1–N(s)": [1.34], "C1–Ti(s)": [2.3, 2.3], "C2–N(s)": [1.34], "C2–Ti(s)": [2.3, 2.3]}, "bader_charge_e": -0.03, "bader_charges_e": {"C1": -0.02, "C2": -0.02}, "work_function_eV": {"clean": 3.18, "with_it": 4.02}, "d_band_centre_of_the_bonded_atoms_when_clean_eV": 0.8, "largest_move_of_a_slab_atom_Å": 0.2, "wavenumbers_cm-1": "241i 314 324 336 821 878", "structure_Å": "C1 0.00 0.00 1.18; C2 1.14 1.71 1.18; Ti(s) -0.81 1.77 -0.04; Ti(s) 1.95 -0.07 -0.04; N(s) -0.23 -0.35 -0.10; N(s) 1.37 2.05 -0.10"}}, "run_times": ["a search for a fragment's poses with the learned potential PET-MAD (98 atoms): 200 s on 16 vCPUs (Intel Xeon).", "a search for a step's saddles with the learned potential PET-MAD (98 atoms): 560 s on 16 vCPUs (AMD EPYC).", "rev-vdW-DF2 search for a saddle and its ends in our DFT code, with the learned potential PET-MAD choosing the steps, 2 runs (98 atoms): 482 to 547 s each on 16 vCPUs (Intel Xeon).", "rev-vdW-DF2 relaxation of a slab in our DFT code (96 atoms): 72 s on 16 vCPUs (Intel Xeon).", "rev-vdW-DF2 single point on a slab in our DFT code, with a search for lower electronic states, 3 runs (96 to 98 atoms): 25 to 1,019 s each on 16 vCPUs (AMD EPYC, Intel Xeon).", "r²SCAN+rVV10 single point on a slab in our DFT code, with a search for lower electronic states, 2 runs (96 to 98 atoms): 111 to 123 s each on 16 vCPUs (AMD EPYC).", "optB88-vdW single point on a slab in our DFT code, with a search for lower electronic states, 2 runs (96 to 98 atoms): 89 to 100 s each on 16 vCPUs (AMD EPYC, Intel Xeon).", "RPBE single point on a slab in our DFT code, with a search for lower electronic states, 2 runs (96 to 98 atoms): 32 to 58 s each on 16 vCPUs (AMD EPYC).", "searches for saddles and their ends with a learned potential, and not DFT (98 atoms): 5 s on one shared H100.", "rev-vdW-DF2 force constants of an adsorbate by finite differences in our DFT code (98 atoms): 105 s on 16 vCPUs (AMD EPYC)."]}